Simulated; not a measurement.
{"formula": "MgB12C2", "space_group": "Imma", "property": "point defect", "of": {"defect": "C vacancy"}, "method": {"name": "r²SCAN supercell at one k-point, searched from several starting structures in PBEsol, corrected for its size, and set against HSE06's band edges", "program": "VASP 6.6.1, with our DFT code for the band edges and the permittivity, and pydefect 0.10.1 for the correction"}, "notes": ["Charges from +2 to −4 were calculated, in a supercell of 120 atoms whose images lie 9.7 Å apart. There, at one mean-value k-point, away from Γ, VASP relaxed 21 defect structures with PBEsol, and then, with r²SCAN, the best at each charge that the defect held. A relaxation stops, often at its first step in the second functional, once it is predicted to gain under 4 meV more in the first or 8 meV in the second, and that gain is counted. One that runs out of steps may have up to 50 meV left. The size correction (after Kumagai and Oba) uses a static permittivity of 10.1 to 14.4 by axis.", "The remaining notes are on the crystal's structure and ground state.", "The gap in r²SCAN is typically 20 to 30% too narrow, by our tests."], "caution": "Some of these results are doubtful; see the notes after them.", "values": {"host_band_gap_eV": 2.94, "stable_charges": [1, 0, -1, -2], "further_charges_may_be_stable": true, "transition_levels": [{"charges": "+1/0", "above_valence_band_eV": 0.89, "below_conduction_band_eV": 2.05}, {"charges": "0/-1", "above_valence_band_eV": 1.65, "below_conduction_band_eV": 1.29}, {"charges": "-1/-2", "above_valence_band_eV": 2.35, "below_conduction_band_eV": 0.59}], "formation_energy_with_fermi_level_at_valence_band_top_eV": {"+1": 2.34, "0": 3.23, "-1": 4.87, "-2": 7.22, "-3": 10.87}, "formation_energy_with_fermi_level_in_mid_gap_eV": 3.23, "growth_for_these_energies": {"favours_the_defect": "most", "chemical_potentials_from_elements_at_0_K_eV": {"C": -0.52}, "in_equilibrium_with": ["solid Mg₂B₂₄C from the Materials Project"]}, "opposite_growth": {"chemical_potentials_from_elements_at_0_K_eV": {"C": 0.0}, "in_equilibrium_with": ["elemental C"], "adds_to_formation_energy_eV": 0.52}, "unpaired_electrons": {"+1": 1, "0": 0, "-1": 1, "-2": 0}, "capture_of_a_carrier": {"charge_before": -1, "captures": "hole", "zero_phonon_line_eV": 1.65, "relaxation_energy_eV": 0.3, "mean_phonon_energy_meV": 77, "huang_rhys_factor": 3.9, "classical_barrier_to_nonradiative_capture_eV": 1.52, "emission_peak_if_radiative_eV": 1.35, "emission_width_at_300_K_eV": 0.38}}, "structure": {"cell": {"a": 5.603, "b": 9.802, "c": 7.916}, "sites": [["Mg", "4e", 0, 0.25, 0.1379], ["B", "8h", 0, 0.0936, 0.6814], ["B", "8h", 0, 0.1671, 0.4794], ["B", "16j", 0.1615, 0.0641, 0.3396], ["B", "16j", 0.2396, 0.085, 0.948], ["C", "8h", 0, 0.1619, 0.871]], "relaxed_in": "r²SCAN", "starting_structure": "a calculated one from the Materials Project"}, "ground_state": {"method": "r²SCAN", "program": "our DFT code", "energy_above_hull_meV_per_atom": 0, "magnetic_order": "none"}, "notes_on_the_results": {"notes": ["Aligned by the mean electrostatic potential, HSE06's valence-band top lies 0.50 eV below r²SCAN's, and its conduction-band bottom 0.03 eV above r²SCAN's, whose gap is 2.40 eV with the supercell's settings. Unless it is said below, a deep level stays put while those edges move, so its depth changes by that edge's shift.", "It isn't clear whether one of its orbitals shifts with a band edge from r²SCAN to HSE06, which leaves its level (+2/+1) unsettled.", "At a charge of 0, one B atom nearby moves 2.0 Å, into the empty site, and then has 1 C at 1.60 Å and 2 B at 1.67 to 1.72 Å. At a charge of −1, with one unpaired electron and 57% of the atoms' spin on three B, one B atom nearby moves 2.0 Å, into the empty site, and then has 1 C at 1.61 Å and 2 B at 1.66 to 1.72 Å. At a charge of +1, with one unpaired electron and 44% of the atoms' spin on three B, one B atom nearby moves 2.0 Å, into the empty site, and then has 1 C at 1.59 Å and 2 B at 1.67 to 1.72 Å. At a charge of +2, one B atom nearby moves 2.0 Å, into the empty site, and then has 1 C at 1.59 Å and 2 B at 1.67 to 1.72 Å. At a charge of −2, one B atom nearby moves 2.0 Å, into the empty site, and then has 1 C at 1.61 Å and 2 B at 1.65 to 1.72 Å.", "At a charge of −1 the defect can capture a hole from the valence-band top, which frees 1.65 eV. The atoms then move, by 1.1 amu^½ Å in mass-weighted distance, and give 0.30 eV to phonons, so the emission peaks at 1.35 eV. Of that relaxation, 0.08 eV is the correction for the cell's size, mostly for the ions' polarisation beyond it. The motion and its forces are only those within the cell. By the forces that set off that motion, the phonons' mean energy is 77 meV, and so the Huang–Rhys factor is 3.9. That makes the band 0.36 eV wide at half its height in the cold, and 0.38 eV at 300 K. The two states' parabolas cross 1.5 eV up, which is the classical barrier to capture without light. Any error in HSE06's gap passes into these energies. Stiff modes rule the phonons' mean energy, so the Huang–Rhys factor is a lower bound. In our tests in GaN, this method's emission peaks were 0.15 to 0.9 eV too low.", "The energy at a charge of +2 turns on whether one of its orbitals shifts with a band edge from r²SCAN to HSE06, so neither that nor its levels are settled. Whether a charge more positive than +1 is stable isn't known, since that turns on an energy that this method can't give.", "These numbers aren't settled, and are only for information. With the Fermi level at the valence-band top, the formation energy came out at 1.94 eV at a charge of +2. Counted from the valence-band top, the runs put the level (+2/+1) at 0.40 eV.", "With the Fermi level at the valence-band top, the formation energy is 14.93 eV at a charge of −4. By these runs that charge is never stable, and in a larger cell the defect may not keep it.", "At a charge of −3, where it isn't stable, the last carriers may be the band's own, which only so small a cell holds near the defect. The size correction reaches 1.7 eV, so the energy at a charge of −3 is less sure. At a charge of 0, −1, +1, +2 and −2 it has in effect become B on C's site beside a vacancy of B. No barrier to that change was calculated, so a plain vacancy may persist, with other levels. Only the nearest neighbours are listed, so longer bonds may be left out. HSE06 often makes so wide a gap too narrow, by a few tenths of an eV or, in the widest, by over 2 eV, so levels may lie further from one edge or both than is given, and one just inside the true gap may be missed. The edges' error also passes into the formation energies of charged states, and of those with a shallow or localised carrier."], "on_the_method": {"known_error": "This sort of defect wasn't checked systematically, but donors' levels deeper than 0.1 eV were 0.4 eV from measured ones on average, and anion vacancies' 0.6 eV; formation energies were 0.5 eV off for Schottky and Frenkel pairs, nearly all in halides, and a like calculation of neutral oxygen vacancies was 0.8 eV off."}}, "run_times": {"this_property": ["Our DFT code, r²SCAN single point (30 atoms, 45 k-points): 6 s on 4 vCPUs (AMD EPYC).", "Our DFT code, HSE06 single point with band energies (30 atoms, 45 k-points, bands at 8 k-points): 70 s on 16 vCPUs (AMD EPYC).", "Our DFT code, r²SCAN single point with band energies (30 atoms, 75 k-points, bands at 4 k-points): 7 s on 4 vCPUs (AMD EPYC).", "Our DFT code, r²SCAN DFPT Γ-point phonons, permittivity and Born charges with their ground state (30 atoms, 75 k-points, further k-points of its own for the field's response): 52 s on 16 vCPUs (AMD EPYC).", "pydefect, finite-size charge corrections, 24 runs: 2 to 4 s each on 4 vCPUs, summing to 63 s.", "Its runs, timed or not, include those on the perfect crystal, and any on an element, but not those behind its hull of competing phases."]}}